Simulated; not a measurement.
{"formula": "La6FeCl11", "space_group": "C2/m", "property": "refractive index and optical absorption", "method": {"name": "r²SCAN+rVV10 by independent particles, moved to HSE06's gap, without excitons, local fields, phonons or spin–orbit coupling", "program": "dft", "known_error": "We have no test on magnets, and in our tests on 54 other crystals with direct gaps over 1.2 eV, it missed the refractive index measured below the gap by 3% on average."}, "notes": ["In a magnet one shift for all transitions is crude, and those within an ion's own shell, which colour many such crystals, are missing. r²SCAN+rVV10 misplaces the f levels of La, so the transitions from or to them are unreliable.", "HSE06 can hold up moments and open a false gap in a compound that is really a metal, as many with one d electron or a mixed valence are.", "The onsets share the error of HSE06's gap. In our tests on 44 magnetic insulators of 3d metals, HSE06 missed the measured gap, mostly an edge of absorption, by 0.7 eV on average, and was usually too wide.", "The remaining notes are on the crystal's structure and ground state.", "Without a U, the gap in r²SCAN+rVV10 of a compound with moments on an open d shell can be several times too narrow.", "r²SCAN+rVV10 can choose the wrong magnetic order, or give one to a crystal that really has none."], "caution": "Some of these results are doubtful; see the notes after them.", "values": {"refractive_index_at_long_wavelengths": 2.45, "electronic_permittivity": 5.99, "refractive_index_at_589_nm": 2.72, "refractive_index_at_589_nm_by_polarisation": {"at 6° from c": 2.32, "along b": 2.76, "nearly perpendicular to the bc plane": 3.06}, "birefringence_at_long_wavelengths": 0.18, "birefringence_at_589_nm": 0.734, "abbe_number": null, "onset_of_direct_absorption_at_1_per_μm_eV": 1.26, "onset_above_band_gap_eV": 0.5, "onset_of_direct_absorption_at_10_per_μm_eV": 1.56, "direct_absorption_at_589_nm_per_μm": 7.8, "efficiency_of_an_ideal_solar_cell_0.5_μm_thick_by_direct_absorption_percent": 16.2}, "structure": {"cell": {"a": 10.4, "b": 12.881, "c": 7.407, "beta": 95.76}, "sites": [["La", "4i", 0.1825, 0, 0.2252], ["La", "8j", 0.1418, 0.1541, 0.7685], ["Fe", "2a", 0, 0, 0], ["Cl", "2c", 0, 0, 0.5], ["Cl", "4i", 0.3118, 0, 0.6291], ["Cl", "8j", 0.1223, 0.2187, 0.3598], ["Cl", "8j", 0.1499, 0.3564, 0.9408]], "relaxed_in": "r²SCAN+rVV10", "starting_structure": "a guess, made by putting other elements into another crystal's structure, and relaxing or resizing it with learned potentials"}, "ground_state": {"method": "r²SCAN+rVV10", "program": "dft", "energy_above_hull_meV_per_atom": 0, "magnetic_order": "antiferromagnetic"}, "notes_on_the_results": {"notes": ["Every transition is moved up by 0.38 eV, which makes the least direct gap 0.78 eV, as in HSE06. That is also its band gap, to within 0.02 eV.", "The transition across r²SCAN+rVV10's least direct gap is forbidden or nearly so: its Kane energy 2|p|²/m is under 0.01 eV. The first transition at that point whose mean Kane energy is 1 eV or more lies 2.63 eV higher.", "Direct absorption that is under 1 per μm, but can still matter in a thick piece, begins at the least direct gap of 0.78 eV.", "Some polarisation reaches 1 per μm at 1.15 eV, and at 1.81 eV all of them do, a spread of 0.66 eV. The first polarisation lies along c and the last along b, 90° apart. In between, the strongest absorption falls back to 0.15 per μm, at 1.38 eV.", "Up to 8 eV, the mean ε₂, smoothed by 0.1 eV, has 5 peaks, of which the lowest in energy and the most prominent are 2.2 at 1.6 eV, 3.9 at 2.2 eV, 3.8 at 3.2 eV and 2.9 at 5.4 eV.", "Light of 589 nm lies above the direct gap, so the index there is the real part of a complex one, which we haven't tested and which can change fast with the wavelength. The mean index doesn't rise from 656 nm to 486, where it is 2.85 and 2.46, so it has no Abbe number.", "Sunlight (AM1.5G) offers 56.9 mA/cm² above the band gap of 0.76 eV, of which a film 500 nm thick on a mirror, with no reflection at its front, absorbs 37.3. With only the radiative loss of a perfect absorber with that gap, a film's efficiency would be 16.2%.", "Where absorption is strong near so narrow a direct gap, a small error in that gap changes the index greatly, even at long wavelengths. So the index, the permittivity and any birefringence may be far off."]}, "run_times": {"this_property": ["HSE06 single point with band energies (36 atoms, 9 k-points, bands at 5 k-points, spin-polarised): 50 s on 32 vCPUs (Intel Xeon).", "PBEsol+U single point, 3 runs (36 atoms, 4 k-points, spin-polarised): 30 to 42 s each on 4 vCPUs (Intel Xeon), summing to 1.8 min.", "PBEsol+U search for the lowest filling of the orbitals (36 atoms, 4 k-points, spin-polarised, light settings): 10 min on 4 vCPUs (Intel Xeon).", "PBEsol+U single point (36 atoms, 4 k-points, spin-polarised): 4.4 min on 16 vCPUs (Intel Xeon).", "HSE06 single point (36 atoms, 9 k-points, spin-polarised): 43 s on 32 vCPUs (Intel Xeon).", "r²SCAN+rVV10 single point with independent-particle optics (36 atoms, 45 k-points, 488 bands, k·p interpolation between the k-points, spin-polarised): 7.4 min on 16 vCPUs (Intel Xeon).", "r²SCAN+rVV10 single point with independent-particle optics (36 atoms, 45 k-points, 1 k-point for the optics, 200 empty bands, spin-polarised): 3.9 min on 16 vCPUs (Intel Xeon).", "Together these used 5.8 vCPU-hours."]}}